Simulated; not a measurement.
{"formula": "MgPt7Sb2", "space_group": "I4/mmm", "property": "plasma frequency and Fermi velocity", "method": {"name": "r²SCAN", "program": "The DFT code and BoltzTraP2 26.3.1", "known_error": "In our tests on 28 metals, its plasma frequencies missed the measured ones by 13% in the median and were mostly too high, most of all in the magnets Fe and FeSn, at 1.7 and 2.6 times the measured."}, "notes": ["BoltzTraP2 interpolated the bands from 289 irreducible k-points. The sums over the Fermi surface are at 300 K, without spin–orbit coupling. The plasma frequency is Drude's, unscreened. All electrons are taken to have one mean free path λ, which isn't calculated. Correlations that make electrons heavier are left out."], "structure": {"cell": {"a": 3.952, "c": 22.655}, "sites": [["Mg", "2a", 0, 0, 0], ["Pt", "2b", 0, 0, 0.5], ["Pt", "4d", 0, 0.5, 0.25], ["Pt", "8g", 0, 0.5, 0.0874], ["Sb", "4e", 0, 0, 0.3323]], "relaxed_in": "r²SCAN", "starting_structure": "a calculated one from the Alexandria database"}, "values": {"plasma_frequency_eV": 5.35, "rms_fermi_velocity_1e5_m_per_s": 6.68, "resistivity_times_mean_free_path_1e-16_ohm_m2": 12.2, "lowest_plasma_frequency_eV": 5.25, "highest_plasma_frequency_eV": 5.55, "resistivity_times_mean_free_path_along_best_axis_1e-16_ohm_m2": 11.3, "resistivity_times_mean_free_path_along_worst_axis_1e-16_ohm_m2": 12.8}, "ground_state": {"method": "r²SCAN", "program": "dft", "energy_above_hull_meV_per_atom": 17, "magnetic_order": "none"}, "notes_on_the_results": {"notes": ["The plasma frequency is 5.25 eV in the ab plane and 5.55 along c, with a root mean square of 5.35. On their own k-mesh, these sums have 0.43 states per eV and atom at the Fermi level.", "The resistivity times λ is 12.8 × 10⁻¹⁶ Ω m² in the ab plane and 11.3 along c, with a harmonic mean of 12.2."]}, "run_times": {"this_property": ["r²SCAN single point with band energies (10 atoms, 256 k-points, bands at 51 k-points): 18 s on 4 vCPUs (AMD EPYC).", "r²SCAN single point with band energies, 4 runs (10 atoms, 256 k-points): from 15 s (bands at 119 k-points) to 27 s (bands at 320 k-points) on 16 vCPUs, summing to 78 s.", "BoltzTraP2, band interpolation and Boltzmann transport, 3 runs (10 atoms, 7 bands): from 10 s (51 irreducible k-points) to 12 s (289 irreducible k-points) on 4 vCPUs (AMD EPYC), summing to 33 s.", "Together these used 24 vCPU-minutes."]}}